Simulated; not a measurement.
{"formula": "Cd3ZnTe4", "space_group": "P-43m", "property": "point defect", "of": {"defect": "Li on Cd's site"}, "method": {"name": "HSE06 supercell at one k-point, with the atoms relaxed from where r²SCAN+rVV10 left them after a search in PBEsol, and corrected for its size, with r²SCAN+rVV10's changes of energy in a larger supercell of 96 atoms", "program": "VASP 6.6.1, with our DFT code for the band gap and the permittivities, and pydefect 0.10.1 for the correction", "known_error": "Only two deep acceptors' levels were checked, which were 0.06 and 0.13 eV deeper than measured; those tests had no larger supercell and no relaxation in the hybrid."}, "notes": ["Charges from +1 to −1 were calculated, in a supercell of 48 atoms whose images lie 11.1 Å apart. There, at one mean-value k-point, away from Γ, VASP relaxed twelve defect structures with PBEsol, and then, with r²SCAN+rVV10, the best at each charge that the defect held. A relaxation stops, often at its first step in the second functional, once it is predicted to gain under 4 meV more in the first or 8 meV in the second, and that gain is counted. One that runs out of steps may have up to 50 meV left. The size correction (after Kumagai and Oba) uses a static permittivity of 10.5.", "Only the nearest neighbours are listed, so longer bonds may be left out.", "A shallow level's depth isn't the hybrid's own, since the model takes its mass and permittivity from the study in r²SCAN.", "The remaining notes are on the crystal's structure and ground state.", "The gap in r²SCAN+rVV10 is typically 20 to 30% too narrow, by our tests.", "With spin–orbit coupling a gap in r²SCAN+rVV10 is usually too narrow, so it needn't be nearer the real one than the gap without."], "caution": "Some of these results are doubtful; see the notes after them.", "structure": {"cell": {"a": 6.406}, "sites": [["Cd", "3c", 0, 0.5, 0.5], ["Zn", "1a", 0, 0, 0], ["Te", "4e", 0.2393, 0.2393, 0.2393]], "relaxed_in": "r²SCAN+rVV10", "starting_structure": "an ordered model of a disordered alloy, made by putting other elements into a structure from the Materials Project or the Crystallography Open Database and relaxing it with the learned potential PET-OMat"}, "values": {"host_band_gap_eV": 1.71, "stable_charges": [0, -1], "transition_levels": [{"charges": "0/-1", "above_valence_band_eV": 0.08, "below_conduction_band_eV": 1.63, "kind": "shallow acceptor"}]}, "ground_state": {"method": "r²SCAN+rVV10", "program": "our DFT code", "energy_above_hull_meV_per_atom": 8, "magnetic_order": "none"}, "notes_on_the_results": {"notes": ["VASP then relaxed the perfect cell and three of the defect's structures in HSE06, on the same lattice but without dispersion forces. The perfect cell's atoms moved by up to 0.01 Å, which gained 0.01 eV, and the defect's structures were given the same moves beforehand. The valence-band top is the perfect cell's highest level, moved by r²SCAN's step from its k-point to the true top, and the gap of 1.7 eV is HSE06's by our DFT code. These values leave out spin–orbit coupling, which narrows the ground state's gap by 0.26 eV.", "With r²SCAN+rVV10, VASP also relaxed the states that are stable or nearly so in a larger supercell, of 96 atoms whose images lie 15.7 Å apart, and corrected them likewise. That changed their energies by −0.01 eV at −1. HSE06 wasn't run in that cell, and its energies at those charges are given the same changes.", "As the Fermi level rises through the gap, the defect's charge goes from 0 to −1. (0/−1) is shallow: no deeper state of its hole was found, and a hydrogen-like model with a calculated band mass of 0.64 free-electron masses binds it by roughly 0.079 eV. No positive state was found to be stable in the gap (though the crossing (+1/−1) lies only 0.01 eV inside the valence band).", "Counting from the valence-band top, the study from r²SCAN+rVV10's energies, in the same gap, has (0/−1) shallow, about 0.079 eV from the valence-band top by a hydrogen-like model.", "At a charge of −1, it has 4 Te at 2.72 Å, where Cd had 4 Te at 2.81 Å.", "At a charge of +1 it can rearrange, but the best such structure that was found misses being stable by 0.10 eV where it comes nearest: it has 4 Te at 2.58 to 2.74 Å, where Cd had 4 Te at 2.81 Å, and lies 0.6 Å off the site, and 2 Te atoms have moved 1.0 Å off their sites, and two Te have formed a bond of 2.75 Å.", "In HSE06 some of the charge is in a band at a charge of 0, so that state is left out.", "The defect's own relaxation in HSE06 gained 0.01 eV at +1 and 0.00 eV at −1.", "These further numbers aren't settled. A state at a charge of 0 isn't counted, since some of the charge is in a band. If it is counted, then by HSE06's own states, at +1, 0 and −1, (0/−1) lies 0.16 eV inside the valence band. The energy of so spread a hole depends on the cell. At its one k-point, the perfect crystal's highest filled level lies 0.44 eV below the valence-band top, and the hole gains up to 0.08 eV by exchange with itself."]}, "run_times": {"this_property": ["Our DFT code, r²SCAN single point, 2 runs (8 atoms): 6 s (32 k-points) and 8 s (128 k-points) on 4 vCPUs (AMD EPYC).", "Our DFT code, r²SCAN single point with band energies, 3 runs (8 atoms): from 8 s (32 k-points, bands at 19 k-points) to 10 s (5×5×5 k-mesh, bands at 4 k-points) on 4 vCPUs (AMD EPYC), summing to 26 s.", "Our DFT code, HSE06 single point with band energies (8 atoms, 54 k-points, bands at 1 k-point): 37 s on 16 vCPUs (AMD EPYC).", "Our DFT code, r²SCAN DFPT Γ-point phonons, permittivity and Born charges with their ground state (8 atoms, 5×5×5 k-mesh, 7×7×7 k-mesh for the density and further k-points of its own for the field's response): 77 s on 16 vCPUs (AMD EPYC).", "pydefect, finite-size charge corrections, 16 runs: 2 to 3 s each on 4 vCPUs, summing to 35 s.", "Its runs, timed or not, include those on the perfect crystal, and the semilocal search for the defect's structures."]}}